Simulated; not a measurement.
{"formula": "Ba(ClO4)2·3H2O", "space_group": "P6_3/m", "property": "spin–orbit splittings at the band edges", "method": {"name": "r²SCAN with spin–orbit coupling", "program": "dft", "known_error": "In our tests on 11 semiconductors with no atom heavier than tellurium, r²SCAN's split-off energies were typically 5% under the measured ones (in Carrier and Wei, arXiv:cond-mat/0403409), while its gaps are usually too narrow, and its spin splittings have had only one test against measurement (Sakano et al., arXiv:1205.3005)."}, "notes": ["The bands, and so the gap, were made self-consistent with spin–orbit coupling, with no atom moved.", "The crystal has an inversion, which with time reversal keeps every level twofold, so no band's spins are split.", "The remaining notes are on the crystal's structure and ground state.", "The gap in r²SCAN is typically 20 to 30% too narrow, by our tests."], "values": {"r²SCAN_gap_without_the_coupling_eV": 6.44, "r²SCAN_gap_with_the_coupling_eV": 6.44, "valence_top_at": "M", "conduction_bottom_at": "Γ", "valence_spin_splitting_meV": 0, "valence_spin_splitting_coefficient_α_eV_Å": 0, "conduction_spin_splitting_meV": 0, "conduction_spin_splitting_coefficient_α_eV_Å": 0}, "structure": {"cell": {"a": 7.257, "c": 9.651}, "sites": [["Ba", "2b", 0, 0, 0], ["H", "6h", 0.0427, 0.3108, 0.25], ["H", "6h", 0.3991, 0.2004, 0.25], ["Cl", "4f", "1/3", "2/3", 0.0329], ["O", "4f", "1/3", "2/3", 0.6167], ["O", "6h", 0.2541, 0.0831, 0.25], ["O", "12i", 0.1762, 0.718, 0.0833]], "relaxed_in": "r²SCAN", "starting_structure": "a measured one from the Crystallography Open Database"}, "ground_state": {"method": "r²SCAN", "program": "dft", "energy_above_hull_meV_per_atom": 47, "magnetic_order": "none"}, "notes_on_the_results": {"notes": ["Without the coupling, neither edge is a threefold level that lies clear of the other bands, so no split-off energy is given."]}, "run_times": {"this_property": ["r²SCAN+SOC single point with band energies (40 atoms, 48 k-points, with a search for the band edges over many further k-points): 22 s on 16 vCPUs (AMD EPYC)."]}}